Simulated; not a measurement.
{"material": "amorphous Si₇₆N₂₄ at 2.463 g/cm³", "nominal_atomic_percent": {"N": 24.0, "Si": 76.0}, "how_its_cells_were_made": "Learned potentials (NEPs) cooled 6 melts of about 100 atoms (starting temperature 2700 to 3400 K) at 4.8 to 21 K/ps, at the stated density. Of several coolings of each, the amorphous one of lowest energy was annealed by the learned potential PET-MAD. The amorphous ones were 6 from NEP89. VASP, in r²SCAN+rVV10 without spin, then relaxed each glass's atoms at 0 K. Springs hindered gas molecules from forming while it was hot. The density is an input. So fast a quench leaves far more dangling bonds than a real film has, and the composition may really crystallise or unmix.", "cell": "Number 2 of 6. One cell's values scatter about the glass's.", "atoms_in_the_cell": {"N": 24, "Si": 76}, "structure": {"method": "A learned potential's quench, last relaxed in r²SCAN+rVV10 by our DFT code.", "cubic_cell_side_angstrom": 11.854, "positions_angstrom": {"N": [[7.0, 5.31, 5.08], [8.44, 5.09, 9.4], [5.5, 4.71, 2.71], [6.88, 2.76, 8.87], [6.83, 10.08, 7.64], [11.19, 5.29, 9.39], [11.0, 7.21, 7.24], [8.13, 6.87, 7.36], [8.02, 0.34, 8.04], [7.26, 0.01, 5.17], [7.29, 7.69, 10.21], [7.85, 6.15, 2.41], [9.24, 4.17, 4.1], [8.55, 10.28, 10.13], [9.69, 7.65, 9.65], [7.97, 3.58, 1.54], [10.3, 9.3, 3.02], [9.63, 2.69, 8.88], [0.75, 7.8, 9.44], [9.84, 4.75, 6.89], [9.4, 6.91, 4.84], [8.75, 8.44, 0.61], [6.91, 2.68, 3.99], [8.4, 2.42, 6.33]], "Si": [[1.77, 5.93, 5.0], [2.15, 11.04, 9.37], [11.7, 2.2, 5.47], [11.34, 10.35, 11.74], [10.61, 0.22, 4.63], [5.07, 5.82, 8.2], [4.23, 8.0, 8.6], [6.61, 11.14, 3.69], [7.48, 7.69, 1.61], [0.43, 9.53, 9.72], [0.5, 1.02, 7.44], [1.16, 9.54, 5.34], [4.0, 3.19, 5.34], [5.05, 1.55, 6.57], [5.33, 1.9, 8.82], [4.15, 8.41, 10.95], [9.67, 3.5, 5.7], [8.68, 8.63, 10.7], [11.13, 7.03, 8.99], [7.28, 3.99, 10.05], [2.76, 9.08, 3.65], [9.64, 1.1, 2.7], [2.38, 5.27, 11.13], [3.37, 2.89, 9.56], [3.41, 1.77, 3.53], [3.15, 11.63, 1.15], [5.26, 9.56, 7.09], [8.0, 11.54, 1.8], [7.07, 8.87, 3.69], [5.62, 0.07, 10.31], [9.76, 1.9, 10.5], [0.09, 4.85, 10.95], [2.9, 4.93, 8.44], [5.73, 5.08, 11.39], [4.12, 11.34, 6.05], [6.46, 0.96, 0.45], [9.86, 4.4, 8.63], [4.32, 1.82, 1.35], [7.85, 11.11, 6.63], [2.0, 11.17, 6.91], [8.25, 6.77, 9.1], [1.17, 2.58, 3.4], [2.1, 4.09, 6.35], [7.3, 10.95, 9.09], [0.73, 6.17, 1.13], [4.03, 5.68, 2.56], [9.62, 9.71, 1.43], [5.63, 8.01, 5.39], [7.07, 1.74, 5.43], [1.5, 8.47, 1.6], [9.9, 10.3, 6.1], [0.01, 2.49, 11.3], [11.69, 10.37, 3.52], [0.68, 7.47, 6.37], [5.92, 4.11, 4.31], [6.86, 4.91, 1.61], [3.11, 7.01, 0.71], [9.63, 6.47, 6.52], [9.34, 8.66, 4.39], [8.4, 5.71, 4.04], [2.03, 7.23, 8.31], [3.88, 3.62, 11.72], [1.74, 4.86, 2.88], [8.42, 2.97, 3.1], [6.69, 6.31, 6.49], [7.96, 2.67, 0.03], [0.82, 11.32, 1.51], [3.8, 10.68, 10.98], [11.06, 10.91, 8.14], [11.73, 1.63, 1.66], [3.74, 7.13, 4.38], [6.12, 7.36, 11.46], [1.46, 1.48, 9.59], [4.13, 11.23, 3.63], [9.93, 11.41, 10.15], [8.25, 2.04, 8.02]]}}, "density": {"method": "It's an input.", "g_per_cm3": 2.46}, "pressure": {"method": "The static pressure at that density, in r²SCAN+rVV10 by our DFT code.", "known_error": "It was within 1.5 GPa of VASP's in 19 films. It depends on the quench, and isn't a prediction of a deposited film's stress.", "gpa": -2.0}, "thermal_conductivity": {"method": "Calculated by the harmonic theory of Allen and Feldman, in r²SCAN+rVV10 without spin, by our plane-wave PAW DFT code. That relaxed the cell's atoms again at its volume, to 0.003 eV/Å, and found its force constants by perturbation theory, at 500 eV and the k-point (¼, ¼, ¼). They were interpolated to 4×4×4 wavevectors. The long-ranged forces of the Born charges are left out in this cell, where the filled and empty levels at that k-point, which may be a defect's, lie within 0.5 eV, and the levels there are smeared by 0.05 eV. A mode's diffusivity sums its couplings to the others by the heat flux, and we gave that sum's delta function a Gaussian's standard deviation of 1.3 meV, which is four spacings of the lower half of the modes. The modes have Bose–Einstein statistics, and the structure is frozen at every temperature. Anharmonicity, the long free paths of sound waves, any electrons' heat and a film's interfaces are left out.", "known_error": "It failed its check, and can read far too low. For 17 films of silicon nitride, silicon and carbon at room temperature, it gave a median 0.7 of the measured value, and 0.4 to 1.0 for eight in ten. It told them apart no better than one constant does. Hydrogenated silicon came out at a third of the measured value, and a bulk diamond-like carbon at under a tenth. Three carbon films read 0.8 to 1.5 at room temperature, and 0.4 to 0.9 at 100 K.", "cautions": ["Some of these results are doubtful; see the notes after them."], "at_300_k_w_per_m_k": 0.793, "along_x_y_and_z_at_300_k_w_per_m_k": [0.644, 0.819, 0.915], "by_temperature_w_per_m_k": {"100 K": 0.426, "150 K": 0.591, "200 K": 0.69, "250 K": 0.752, "300 K": 0.793, "400 K": 0.839, "500 K": 0.863, "600 K": 0.877}, "notes_on_the_results": {"cautions": ["In this cell, halving or doubling the Gaussian changes the value at 100 K by 14%."]}}, "run_times": ["r²SCAN+rVV10 relaxation, perturbation theory and Allen–Feldman sums in our DFT code (100 atoms): 623 s on 16 vCPUs (AMD EPYC)."]}